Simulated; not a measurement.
{"formula": "MnTa2S6", "space_group": "C2/m", "property": "phonon spectrum", "method": {"name": "harmonic phonons by finite displacements in r²SCAN+rVV10", "program": "The DFT code for the forces and phonopy 4.13 for the interpolation, with our own scripts for the force constants and sums", "known_error": "In our tests of r²SCAN on magnetic insulators, mostly with a U, the highest optical frequency at Γ, without any longitudinal shift, was typically 1% from the measured one and at worst 35% (17 crystals), and the entropy, which lacks the spins' part, up to 22% too low (4)."}, "notes": ["The force constants are from frozen waves at 8 distinct wavevectors, on a superlattice that is at least 12 Å across. The softest waves were calculated again with more k-points.", "In its magnetic state the force constants repeat in a cell 2 times the primitive one, in which modes are counted.", "The band gap in r²SCAN+rVV10 is too small for Born charges, so the LO–TO splitting is left out near Γ, and the top of each band of modes may be too low. So may the highest frequency, and any gap between the bands may be too wide or not be real.", "The modes are counted in a larger cell than the crystal's primitive one, and each wave holds several of the crystal's own. So Γ, the zone's boundary and a wave that doubles the cell are here the larger cell's, and no frequency counts as the crystal's value at one of those.", "The sums over the modes are given whether or not the crystal survives to each temperature, and leave out anharmonicity, thermal expansion and the spins' part.", "An instability between the calculated wavevectors could be missed, as could a weak one to a uniform strain.", "The Debye temperature is that of a Debye spectrum with the same mean frequency, and can lie far from the usual one, which rests on the sound waves.", "Wavevectors q are in the reciprocal axes of the conventional cell.", "The values leave out spin–orbit coupling.", "The remaining notes are on the crystal's structure and ground state.", "r²SCAN+rVV10 can choose the wrong magnetic order, or give one to a crystal that really has none."], "caution": "Some of these results are doubtful; see the notes after them.", "values": {"has_imaginary_modes": false, "highest_frequency_cm-1": 410, "dispersion_in_the_larger_cell_cm-1": {"(ζ, 0, 0)": {"ζ = 0": [0, 0, 0, 72, 83, 89, 102, 111, 111, 118, 123, 132, 133, 139, 155, 156, 168, 176, 176, 194, 224, 231, 239, 241, 241, 256, 262, 274, 280, 280, 284, 291, 296, 299, 305, 305, 308, 310, 311, 315, 319, 342, 347, 350, 358, 359, 366, 375, 383, 388, 395, 396, 401, 404], "ζ = 1/2*": [22, 30, 51, 65, 70, 88, 102, 112, 116, 123, 125, 130, 134, 135, 154, 160, 170, 175, 178, 190, 224, 229, 236, 238, 245, 259, 265, 274, 280, 281, 283, 290, 291, 301, 304, 305, 305, 308, 312, 314, 328, 344, 345, 350, 359, 360, 365, 374, 380, 388, 392, 396, 401, 407], "ζ = 1": [35, 43, 52, 66, 77, 89, 102, 111, 112, 118, 123, 131, 136, 136, 155, 168, 172, 176, 177, 181, 224, 229, 235, 240, 241, 260, 274, 275, 280, 280, 280, 284, 291, 300, 302, 305, 305, 310, 311, 315, 332, 342, 347, 351, 358, 359, 370, 371, 375, 388, 392, 396, 400, 409]}, "(0, ζ, 0)": {"ζ = 0": [0, 0, 0, 72, 83, 89, 102, 111, 111, 118, 123, 132, 133, 139, 155, 156, 168, 176, 176, 194, 224, 231, 239, 241, 241, 256, 262, 274, 280, 280, 284, 291, 296, 299, 305, 305, 308, 310, 311, 315, 319, 342, 347, 350, 358, 359, 366, 375, 383, 388, 395, 396, 401, 404], "ζ = 1/2*": [31, 35, 54, 63, 68, 88, 102, 113, 114, 119, 125, 129, 135, 135, 155, 163, 170, 176, 177, 189, 227, 231, 232, 240, 241, 260, 264, 276, 279, 280, 284, 291, 293, 298, 304, 305, 306, 307, 312, 313, 326, 342, 347, 350, 359, 359, 367, 376, 378, 388, 393, 396, 401, 407], "ζ = 1": [35, 43, 52, 66, 77, 89, 102, 111, 112, 118, 123, 131, 136, 136, 155, 168, 172, 176, 177, 181, 224, 229, 235, 240, 241, 260, 274, 275, 280, 280, 280, 284, 291, 300, 302, 305, 305, 310, 311, 315, 332, 342, 347, 351, 358, 359, 370, 371, 375, 388, 392, 396, 400, 409]}, "(0, 0, ζ)": {"ζ = 0": [0, 0, 0, 72, 83, 89, 102, 111, 111, 118, 123, 132, 133, 139, 155, 156, 168, 176, 176, 194, 224, 231, 239, 241, 241, 256, 262, 274, 280, 280, 284, 291, 296, 299, 305, 305, 308, 310, 311, 315, 319, 342, 347, 350, 358, 359, 366, 375, 383, 388, 395, 396, 401, 404], "ζ = 1/4*": [15, 24, 49, 66, 66, 88, 102, 112, 116, 123, 126, 130, 134, 135, 155, 162, 170, 175, 177, 190, 224, 228, 234, 238, 243, 260, 267, 275, 280, 280, 283, 291, 292, 301, 303, 305, 306, 306, 312, 314, 327, 343, 346, 351, 359, 359, 368, 375, 379, 388, 396, 396, 401, 403], "ζ = 1/2": [34, 38, 42, 57, 78, 89, 103, 111, 113, 117, 124, 134, 136, 137, 155, 170, 170, 175, 178, 183, 226, 226, 229, 237, 244, 263, 274, 278, 279, 280, 282, 284, 295, 297, 300, 304, 304, 306, 312, 316, 333, 345, 345, 352, 358, 360, 372, 373, 376, 388, 396, 397, 401, 403]}}, "density_of_states": {"bin_width_cm-1": 25, "percent_of_modes": [0, 2, 4, 6, 8, 7, 5, 3, 2, 7, 8, 11, 12, 6, 7, 9, 3]}, "mean_frequency_cm-1": 243, "mean_frequency_by_element_cm-1": {"Mn": 206, "Ta": 140, "S": 284}, "debye_temperature_of_the_mean_frequency_K": 467, "widest_gap_cm-1": 0, "zero_point_energy_meV_per_atom": 45.3, "vibrational_free_energy_meV_per_atom": {"50 K": 45, "100 K": 42, "200 K": 29, "298 K": 7, "600 K": -102, "1000 K": -305}, "vibrational_entropy_J_per_K_mol_atoms": {"50 K": 2.3, "100 K": 7.3, "200 K": 17.8, "298 K": 26.0, "600 K": 42.2, "1000 K": 54.7}, "isochoric_heat_capacity_J_per_K_mol_atoms": {"50 K": 4.3, "100 K": 10.9, "200 K": 19.0, "298 K": 21.9, "600 K": 24.1, "1000 K": 24.6}, "isochoric_specific_heat_at_298_K_J_per_g_K": 0.324, "mean_on_site_force_constant_N_per_m": {"Mn": 184, "Ta": 280, "S": 165}, "rms_displacement_along_one_axis_at_298_K_Å": {"Mn": 0.098, "Ta": 0.08, "S": 0.09}, "rms_displacement_along_one_axis_at_0_K_Å": {"Mn": 0.046, "Ta": 0.031, "S": 0.048}, "rms_displacement_by_axis_at_298_K_Å": {"Mn": {"a": 0.108, "b": 0.109, "c": 0.088}, "Ta": {"a": 0.099, "b": 0.068, "c": 0.077}, "S": {"a": 0.101, "b": 0.085, "c": 0.088}}}, "structure": {"cell": {"a": 12.085, "b": 3.288, "c": 9.954, "beta": 117.39}, "sites": [["Mn", "2a", 0, 0, 0], ["Ta", "4i", 0.3195, 0, 0.7088], ["S", "4i", 0.0086, 0, 0.2345], ["S", "4i", 0.2123, 0, 0.124], ["S", "4i", 0.3371, 0, 0.4584]], "relaxed_in": "r²SCAN+rVV10", "starting_structure": "a calculated one from the Alexandria database"}, "ground_state": {"method": "r²SCAN+rVV10", "program": "dft", "energy_above_hull_meV_per_atom": 48, "magnetic_order": "antiferromagnetic"}, "notes_on_the_results": {"notes": ["With so small a gap the electrons are smeared by 0.15 eV, as a metal's are, which can put some of them across it.", "At Γ the optical modes are at 72, 83, 89, 102, 111 (×2), 118, 123, 132, 133, 139, 155, 156, 168, 176, 176, 194, 224, 231, 239, 241, 241, 256, 262, 274, 280, 280, 284, 291, 296, 299, 305, 305, 308, 310, 311, 315, 319, 342, 347, 350, 358, 359, 366, 375, 383, 388, 395, 396, 401 and 404 cm⁻¹.", "On the zone's boundary, where a wave doubles the cell, the lowest mode at each point is 27 cm⁻¹ at q = (1, 0, −1/2), 34 cm⁻¹ at q = (0, 0, 1/2), 35 cm⁻¹ at q = (1, 0, 0), 55 cm⁻¹ at q = (1/4, 1/4, −1/4), 59 cm⁻¹ at q = (3/4, 1/4, −1/4), 62 cm⁻¹ at q = (1/4, 1/4, 1/4) and 63 cm⁻¹ at q = (3/4, 1/4, −3/4). The softest has 61% of its kinetic energy on Ta and 30% on S, and moves the atoms mostly along b.", "The spectrum has no gap wider than 6 cm⁻¹.", "The displacements are rough, since they rest on long waves that slide layers, chains or molecules past one another.", "The forces are those of its calculated antiferromagnetic order at 0 K.", "The dispersion's lines are in the reciprocal axes of the conventional cell, and run from Γ up to the wave that doubles the cell in which modes are counted, so each point also has the modes that are folded onto it. A point with * is interpolated, which is least sure for the lowest branches, and can make a real mode imaginary. The moments make some equivalent directions unlike. Each line is only one of those, and its indices don't say which. Without the LO–TO splitting, its longitudinal modes may be too low at ζ = 0, and any interpolated point is less sure.", "The remaining notes are on the crystal's structure and ground state.", "Another structure of this formula, one from Alexandria in space group C2/m too but with its atoms arranged differently, lies 15 meV per atom below the crystal.", "A non-collinear magnetic order, of which none was calculated, is likely to be lower.", "The ground state's band edges weren't searched for again with spin–orbit coupling, so its gap with that may be too wide.", "Calculated moments can open a gap as narrow as this crystal's in one that is really a metal, as r²SCAN's do in TaSe₂, though a real gap may also be wider."]}, "run_times": {"this_property": ["r²SCAN+rVV10 single point, 272 runs (spin-polarised): from 35 s (36 atoms, 72 k-points) to 7.3 min (72 atoms, 80 k-points) on 16 vCPUs, summing to 9.6 h.", "phonopy, phonon spectrum and thermal properties from given force constants (18 atoms): 2 s on 4 vCPUs (AMD EPYC).", "phonopy, phonon density of states from given force constants (18 atoms): 2 s on 4 vCPUs (AMD EPYC).", "phonopy, phonon dispersion from given force constants (18 atoms): 2 s on 4 vCPUs (AMD EPYC).", "Together these used 154 vCPU-hours."]}}